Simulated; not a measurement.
{"formula": "Tl3Bi3PaS8", "space_group": "R-3m", "property": "altermagnetism and spin splitting", "method": {"name": "r²SCAN+rVV10", "program": "dft", "known_error": "Its classing of a given order agreed with a second analysis for all 137 antiferromagnets in our tests, so it is as sure as the calculated order and structure."}, "notes": ["These values belong to the calculated collinear order, which may well not be the real one, and another order would have others.", "The values leave out spin–orbit coupling.", "The remaining notes are on the crystal's structure and ground state.", "Few compounds of Pa have been made, so a missing competing phase is likelier than usual.", "A partly filled 5f shell has several states in r²SCAN, and a calculation can end in one that is up to 0.1 eV per atom above the lowest, with another gap and another ranking of the magnetic orders.", "The moments on protactinium are the spins alone, without the orbital moment, which opposes the spin and is usually as large or larger. The real moments on protactinium, and their order, may be quite different, or they may vanish.", "r²SCAN puts the filled 5f levels of protactinium too high and the empty ones too low, so the real gap may be much wider than r²SCAN's.", "r²SCAN+rVV10 can choose the wrong magnetic order, or give one to a crystal that really has none."], "values": {"is_altermagnet": false, "largest_spin_moment_within_a_sphere_μB": 0.85}, "structure": {"cell": {"a": 8.142, "c": 22.281}, "sites": [["Tl", "9d", 0.5, 0, 0.5], ["Bi", "9e", 0.5, 0, 0], ["Pa", "3a", 0, 0, 0], ["S", "6c", 0, 0, 0.2625], ["S", "18h", 0.1619, 0.8381, 0.0682]], "relaxed_in": "r²SCAN+rVV10", "starting_structure": "a calculated one from the Alexandria database"}, "ground_state": {"method": "r²SCAN+rVV10", "program": "dft", "energy_above_hull_meV_per_atom": 25, "magnetic_order": "antiferromagnetic"}, "notes_on_the_results": {"notes": ["In the calculated order, spins are opposed in 2/3 of the Pa–Pa pairs at 8.14 Å and in 2/3 at 8.79 Å. The real crystal's pattern can be another.", "It isn't an altermagnet, since a translation takes one spin's atoms to the other's, which makes the two spins' bands the same at every k-point. None of the orders that were searched is one."]}}